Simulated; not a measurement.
{"material": "amorphous Nb₀.₈Ga₀.₂O₂.₃ on Si", "family": "amorphous insulators on silicon, germanium and other cubic channels", "design": {"channel": "Si", "host": "Nb", "guest": "Ga", "share": 0.2, "nitrogen": 0}, "what": "one periodic stack of amorphous Nb₀.₈Ga₀.₂O₂.₃ and Si(001), with two interfaces", "formula": "Ga7Nb27O94Si88", "method": "A stack is periodic, with two abrupt interfaces on Si(001), and has no native oxide, interlayer, hydrogen or fixed charge. The insulator has just enough extra anions to take the electrons of the faces' cut bonds. The insulator was melted and quenched between the faces by the learned potential PET-MAD, with every mass set to 25 u, under restraints that keep the channel whole, its back bonds free of anions, the anions apart and the film unpolarised. Then r²SCAN relaxed it for up to about eight steps at one k-point, with the channel's inner planes held, and lined up the two sides by the potentials at their atoms. The insulator's edges are medians over 6 cells of the glass alone, which PET-MAD quenched and r²SCAN relaxed. They are from PBE0 with 1/ε∞ of exact exchange, in one snapshot of PET-MAD's zero-point and 300 K vibrations. The channel's edges are HSE06's at r²SCAN's lattice, with the valence edge raised as spin–orbit coupling raises r²SCAN's. The code is our DFT code, but for the channel's lattice and spin–orbit shift and the glass's ε∞, which are VASP's.", "check_against_measurements": {"summary": "This method failed its check, against internal photoemission from one group on 12 channels and photoemission from seven groups on silicon. Between channels, a change in the insulator's conduction edge over the channel's valence edge was 0.68 eV off (root mean square), where 0.5 was allowed and predicting no change gives 0.70. A change of insulator was 0.69 eV off for electrons, against 0.64, and 0.87 for holes, against 0.92. Without silica, both were about twice as far off as predicting no change. Against internal photoemission, the conduction edges of insulators other than silica lay 0.5 eV too low on silicon, on average, and 0.5 eV too high on germanium. Barriers for holes were 0.7 eV too high on average, and Al₂O₃'s and HfO₂'s on silicon 0.9 to 2.3 eV too high. Nine of the alloy channels weren't compared, SiGe among them. The channel's gap, which the barrier for electrons subtracts, is unchecked, as are the density, the permittivity and the bonds.", "properties": {}}, "caveats": ["The potential feels no long-range field, and it sets where the ions near the interface end up, and so the interface's dipole. Melting eight pairs again in r²SCAN moved their mean barriers by up to 0.7 eV, and the standard errors leave that out.", "A stack has a gap if r²SCAN gives it over 0.3 eV at its one k-point. The others are averaged in, and the mean is unsound if they are the majority.", "By our own rule, a cell is partly crystallised if its cations' strongest Bragg peak is over half a perfect crystal's. Glassy ones have 0.15 to 0.4 of it, and some lie between.", "The hybrid's gaps of these glasses can miss those of real films by about 2 eV either way. Silica's is 9.9 eV against a measured 8.9 (Afanas'ev and Stesmans, 2000)."], "this_stack": {"electron_barrier_ev": 0.141, "hole_barrier_ev": 4.338, "r2scan_gap_at_one_k_point_ev": 0.022}, "mean_of_all_stacks": {"electron_barrier_ev": 0.41, "hole_barrier_ev": 4.07, "percent_with_a_gap": 50.0}, "partly_crystallised": false, "strongest_bragg_peak_of_the_cations": 0.311, "mean_atom_of_the_channel_faces": {"bonds_to_insulator_anions": 2.062, "bonds_to_insulator_cations": 0.0, "bonds_along_the_face": 0.0, "share_with_under_four_bonds": 0.0}, "largest_force_left_ev_angstrom": 0.08, "quench_ps": 14.7, "structure_from_learned_potential": {"lattice_angstrom": [[10.88, 0.0, 0.0], [0.0, 10.88, 0.0], [0.0, 0.0, 34.877]], "sites_fractional": [["Si", 0.9738, 0.9639, 0.3916], ["Si", 0.2459, 0.271, 0.3874], ["Si", 0.0287, 0.5155, 0.3928], ["Si", 0.227, 0.7287, 0.3889], ["Si", 0.5212, 0.031, 0.3919], ["Si", 0.7479, 0.216, 0.392], ["Si", 0.4658, 0.4605, 0.3909], ["Si", 0.7599, 0.7634, 0.389], ["Si", 0.122, 0.3836, 0.3469], ["Si", 0.3693, 0.1274, 0.3529], ["Si", 0.1204, 0.8696, 0.3507], ["Si", 0.374, 0.618, 0.3523], ["Si", 0.6273, 0.3639, 0.3551], ["Si", 0.8773, 0.1119, 0.3501], ["Si", 0.618, 0.8768, 0.3522], ["Si", 0.8737, 0.6165, 0.354], ["Si", 0.9973, 0.2474, 0.3123], ["Si", 0.2486, 0.998, 0.3132], ["Si", 0.9948, 0.7441, 0.3124], ["Si", 0.2514, 0.5028, 0.3101], ["Si", 0.4991, 0.2483, 0.313], ["Si", 0.7463, 0.9956, 0.3115], ["Si", 0.4969, 0.748, 0.3133], ["Si", 0.7464, 0.4949, 0.3143], ["Si", 0.125, 0.125, 0.273], ["Si", 0.375, 0.375, 0.273], ["Si", 0.125, 0.625, 0.273], ["Si", 0.375, 0.875, 0.273], ["Si", 0.625, 0.125, 0.273], ["Si", 0.875, 0.375, 0.273], ["Si", 0.625, 0.625, 0.273], ["Si", 0.875, 0.875, 0.273], ["Si", 0.0, 0.0, 0.234], ["Si", 0.25, 0.25, 0.234], ["Si", 0.0, 0.5, 0.234], ["Si", 0.25, 0.75, 0.234], ["Si", 0.5, 0.0, 0.234], ["Si", 0.75, 0.25, 0.234], ["Si", 0.5, 0.5, 0.234], ["Si", 0.75, 0.75, 0.234], ["Si", 0.125, 0.375, 0.195], ["Si", 0.375, 0.125, 0.195], ["Si", 0.125, 0.875, 0.195], ["Si", 0.375, 0.625, 0.195], ["Si", 0.625, 0.375, 0.195], ["Si", 0.875, 0.125, 0.195], ["Si", 0.625, 0.875, 0.195], ["Si", 0.875, 0.625, 0.195], ["Si", 0.0, 0.25, 0.156], ["Si", 0.25, 0.0, 0.156], ["Si", 0.0, 0.75, 0.156], ["Si", 0.25, 0.5, 0.156], ["Si", 0.5, 0.25, 0.156], ["Si", 0.75, 0.0, 0.156], ["Si", 0.5, 0.75, 0.156], ["Si", 0.75, 0.5, 0.156], ["Si", 0.125, 0.125, 0.117], ["Si", 0.375, 0.375, 0.117], ["Si", 0.125, 0.625, 0.117], ["Si", 0.375, 0.875, 0.117], ["Si", 0.625, 0.125, 0.117], ["Si", 0.875, 0.375, 0.117], ["Si", 0.625, 0.625, 0.117], ["Si", 0.875, 0.875, 0.117], ["Si", 0.9984, 0.9963, 0.0766], ["Si", 0.2523, 0.2517, 0.0787], ["Si", 0.997, 0.503, 0.0771], ["Si", 0.248, 0.7519, 0.0776], ["Si", 0.4978, 0.0026, 0.0775], ["Si", 0.7508, 0.2516, 0.0776], ["Si", 0.5, 0.4971, 0.0788], ["Si", 0.7559, 0.751, 0.0756], ["Si", 0.1351, 0.3848, 0.0419], ["Si", 0.3751, 0.1305, 0.038], ["Si", 0.1231, 0.8713, 0.0359], ["Si", 0.3718, 0.6191, 0.0417], ["Si", 0.6254, 0.3773, 0.0385], ["Si", 0.8747, 0.1267, 0.0383], ["Si", 0.629, 0.8844, 0.0389], ["Si", 0.8823, 0.6273, 0.0331], ["Si", 0.0272, 0.2398, 0.0059], ["Si", 0.2246, 0.0272, 0.0012], ["Si", 0.037, 0.7223, 0.9914], ["Si", 0.2504, 0.5153, 0.992], ["Si", 0.5188, 0.2386, 0.9987], ["Si", 0.7262, 0.0312, 0.9976], ["Si", 0.5155, 0.7342, 0.0073], ["Si", 0.7214, 0.5261, 0.9993], ["O", 0.398, 0.6672, 0.758], ["O", 0.9653, 0.3079, 0.968], ["O", 0.8361, 0.5835, 0.8184], ["O", 0.1218, 0.1327, 0.9894], ["O", 0.2194, 0.9673, 0.4849], ["O", 0.604, 0.2931, 0.6881], ["O", 0.8638, 0.6624, 0.7193], ["O", 0.0228, 0.9963, 0.4329], ["O", 0.2451, 0.9181, 0.7781], ["O", 0.0013, 0.4927, 0.7601], ["O", 0.8084, 0.0393, 0.7668], ["O", 0.8712, 0.3117, 0.6869], ["Nb", 0.5149, 0.9632, 0.8424], ["O", 0.2846, 0.799, 0.4267], ["O", 0.0625, 0.5562, 0.8958], ["O", 0.6953, 0.7172, 0.429], ["O", 0.0796, 0.1417, 0.5805], ["O", 0.8557, 0.8857, 0.8809], ["Nb", 0.702, 0.6955, 0.6919], ["O", 0.2409, 0.6146, 0.8253], ["O", 0.5037, 0.411, 0.7736], ["Nb", 0.168, 0.9005, 0.7252], ["O", 0.8236, 0.2995, 0.8152], ["O", 0.9772, 0.237, 0.76], ["O", 0.7912, 0.6524, 0.8896], ["O", 0.4408, 0.9189, 0.6079], ["O", 0.5666, 0.9841, 0.7915], ["Nb", 0.3548, 0.9834, 0.5649], ["Nb", 0.445, 0.2109, 0.6912], ["Nb", 0.7147, 0.8874, 0.78], ["O", 0.7524, 0.5467, 0.6644], ["O", 0.1154, 0.5593, 0.6873], ["O", 0.4658, 0.2999, 0.9585], ["O", 0.4324, 0.9602, 0.5199], ["Nb", 0.3597, 0.893, 0.4662], ["Nb", 0.7875, 0.0196, 0.902], ["O", 0.1399, 0.6137, 0.9853], ["Ga", 0.0005, 0.2798, 0.4429], ["O", 0.1284, 0.3082, 0.7129], ["O", 0.2014, 0.3718, 0.6291], ["Ga", 0.2193, 0.0589, 0.8096], ["O", 0.4168, 0.8111, 0.825], ["O", 0.62, 0.1332, 0.9876], ["Nb", 0.6793, 0.2467, 0.8553], ["O", 0.8753, 0.8231, 0.7925], ["Nb", 0.7089, 0.5161, 0.9019], ["O", 0.9979, 0.445, 0.4317], ["O", 0.6329, 0.1231, 0.4047], ["Nb", 0.5804, 0.642, 0.4632], ["O", 0.7002, 0.1949, 0.9042], ["Nb", 0.0272, 0.6293, 0.7272], ["O", 0.6537, 0.5753, 0.5008], ["O", 0.358, 0.3626, 0.4029], ["O", 0.5114, 0.5178, 0.4318], ["Nb", 0.4536, 0.9113, 0.6624], ["O", 0.2297, 0.2133, 0.7887], ["Nb", 0.9727, 0.2958, 0.9144], ["O", 0.9387, 0.1329, 0.9056], ["Nb", 0.291, 0.9832, 0.9062], ["O", 0.8384, 0.2507, 0.4261], ["O", 0.4137, 0.8662, 0.8992], ["Nb", 0.1435, 0.3459, 0.7714], ["O", 0.7791, 0.8113, 0.6623], ["O", 0.1473, 0.9124, 0.8951], ["O", 0.3578, 0.5534, 0.9581], ["Ga", 0.9186, 0.9035, 0.6643], ["O", 0.1482, 0.223, 0.4181], ["O", 0.458, 0.9856, 0.433], ["Nb", 0.4084, 0.6838, 0.924], ["Nb", 0.1989, 0.2073, 0.6193], ["O", 0.2243, 0.3796, 0.9684], ["Ga", 0.0637, 0.0459, 0.4802], ["O", 0.1266, 0.6269, 0.4032], ["O", 0.3731, 0.3909, 0.6932], ["O", 0.7359, 0.4793, 0.9548], ["O", 0.3081, 0.1644, 0.9122], ["O", 0.758, 0.4256, 0.7481], ["Nb", 0.4364, 0.4988, 0.7391], ["O", 0.1331, 0.3281, 0.8972], ["O", 0.7776, 0.9857, 0.9559], ["Nb", 0.9013, 0.1321, 0.8009], ["O", 0.0486, 0.0647, 0.817], ["Nb", 0.7268, 0.4094, 0.6977], ["O", 0.403, 0.1597, 0.7353], ["O", 0.7961, 0.0966, 0.8439], ["O", 0.6222, 0.6372, 0.9941], ["O", 0.8542, 0.3929, 0.8922], ["O", 0.4506, 0.7804, 0.9675], ["O", 0.6329, 0.4146, 0.8632], ["Ga", 0.856, 0.4477, 0.7901], ["O", 0.546, 0.1552, 0.8415], ["O", 0.0398, 0.8241, 0.6949], ["O", 0.0281, 0.2032, 0.4877], ["O", 0.0096, 0.7699, 0.9485], ["O", 0.2561, 0.4616, 0.7556], ["Ga", 0.2061, 0.4176, 0.6811], ["O", 0.453, 0.7506, 0.4818], ["Nb", 0.9841, 0.1873, 0.7019], ["O", 0.2804, 0.9754, 0.9611], ["O", 0.3023, 0.8972, 0.6902], ["O", 0.8644, 0.8638, 0.3996], ["O", 0.6672, 0.7889, 0.7395], ["O", 0.5365, 0.0473, 0.6775], ["Nb", 0.3008, 0.7397, 0.795], ["O", 0.1027, 0.407, 0.8232], ["O", 0.336, 0.0268, 0.8477], ["O", 0.1033, 0.0499, 0.7266], ["Nb", 0.1773, 0.4955, 0.8647], ["O", 0.3262, 0.1532, 0.6529], ["O", 0.5395, 0.7723, 0.6721], ["Nb", 0.0418, 0.9788, 0.5712], ["O", 0.5488, 0.6062, 0.9057], ["O", 0.9833, 0.9638, 0.5229], ["Ga", 0.0891, 0.7437, 0.9028], ["O", 0.1417, 0.7344, 0.7548], ["O", 0.8921, 0.0509, 0.688], ["Nb", 0.8589, 0.739, 0.841], ["O", 0.6743, 0.8191, 0.8285], ["O", 0.9587, 0.9161, 0.6131], ["O", 0.6221, 0.973, 0.8843], ["O", 0.5805, 0.5516, 0.7106], ["O", 0.0783, 0.1653, 0.655], ["O", 0.3199, 0.144, 0.577], ["O", 0.0216, 0.7407, 0.8532], ["Nb", 0.323, 0.3256, 0.9272], ["O", 0.2011, 0.9034, 0.57], ["O", 0.2548, 0.6784, 0.8988], ["O", 0.336, 0.4336, 0.8851]]}, "structure_after_r2scan": {"lattice_angstrom": [[10.88, 0.0, 0.0], [0.0, 10.88, 0.0], [0.0, 0.0, 34.877]], "sites_fractional": [["Si", 0.9769, 0.9692, 0.3914], ["Si", 0.2477, 0.2764, 0.3876], ["Si", 0.0298, 0.5224, 0.3922], ["Si", 0.2274, 0.7344, 0.3884], ["Si", 0.5257, 0.0366, 0.3899], ["Si", 0.7488, 0.2233, 0.3908], ["Si", 0.4678, 0.4655, 0.3913], ["Si", 0.7623, 0.7708, 0.3889], ["Si", 0.1227, 0.3875, 0.3469], ["Si", 0.3697, 0.131, 0.3528], ["Si", 0.1211, 0.8741, 0.3501], ["Si", 0.3759, 0.6228, 0.3528], ["Si", 0.6274, 0.3697, 0.3547], ["Si", 0.8802, 0.1171, 0.3501], ["Si", 0.6206, 0.8805, 0.3515], ["Si", 0.8741, 0.6216, 0.3541], ["Si", 0.9998, 0.2501, 0.312], ["Si", 0.2505, 0.0005, 0.313], ["Si", 0.9963, 0.7462, 0.3124], ["Si", 0.2536, 0.5054, 0.3105], ["Si", 0.5005, 0.2507, 0.3131], ["Si", 0.75, 0.9991, 0.3115], ["Si", 0.4989, 0.75, 0.3131], ["Si", 0.7483, 0.4981, 0.3141], ["Si", 0.125, 0.125, 0.273], ["Si", 0.375, 0.375, 0.273], ["Si", 0.125, 0.625, 0.273], ["Si", 0.375, 0.875, 0.273], ["Si", 0.625, 0.125, 0.273], ["Si", 0.875, 0.375, 0.273], ["Si", 0.625, 0.625, 0.273], ["Si", 0.875, 0.875, 0.273], ["Si", 0.0, 0.0, 0.234], ["Si", 0.25, 0.25, 0.234], ["Si", 0.0, 0.5, 0.234], ["Si", 0.25, 0.75, 0.234], ["Si", 0.5, 0.0, 0.234], ["Si", 0.75, 0.25, 0.234], ["Si", 0.5, 0.5, 0.234], ["Si", 0.75, 0.75, 0.234], ["Si", 0.125, 0.375, 0.195], ["Si", 0.375, 0.125, 0.195], ["Si", 0.125, 0.875, 0.195], ["Si", 0.375, 0.625, 0.195], ["Si", 0.625, 0.375, 0.195], ["Si", 0.875, 0.125, 0.195], ["Si", 0.625, 0.875, 0.195], ["Si", 0.875, 0.625, 0.195], ["Si", 0.0, 0.25, 0.156], ["Si", 0.25, 0.0, 0.156], ["Si", 0.0, 0.75, 0.156], ["Si", 0.25, 0.5, 0.156], ["Si", 0.5, 0.25, 0.156], ["Si", 0.75, 0.0, 0.156], ["Si", 0.5, 0.75, 0.156], ["Si", 0.75, 0.5, 0.156], ["Si", 0.125, 0.125, 0.117], ["Si", 0.375, 0.375, 0.117], ["Si", 0.125, 0.625, 0.117], ["Si", 0.375, 0.875, 0.117], ["Si", 0.625, 0.125, 0.117], ["Si", 0.875, 0.375, 0.117], ["Si", 0.625, 0.625, 0.117], ["Si", 0.875, 0.875, 0.117], ["Si", 0.9985, 0.996, 0.0766], ["Si", 0.2523, 0.2507, 0.079], ["Si", 0.9974, 0.502, 0.0775], ["Si", 0.2497, 0.7505, 0.0783], ["Si", 0.4987, 0.0017, 0.0774], ["Si", 0.7519, 0.2497, 0.0777], ["Si", 0.5007, 0.4962, 0.0793], ["Si", 0.7544, 0.7515, 0.0757], ["Si", 0.1317, 0.3799, 0.0418], ["Si", 0.3747, 0.1296, 0.0381], ["Si", 0.125, 0.8693, 0.0369], ["Si", 0.3688, 0.6142, 0.0424], ["Si", 0.6261, 0.3754, 0.0391], ["Si", 0.8735, 0.1244, 0.0374], ["Si", 0.6272, 0.8823, 0.0377], ["Si", 0.881, 0.6264, 0.0339], ["Si", 0.0267, 0.2358, 0.0051], ["Si", 0.2246, 0.0254, 0.002], ["Si", 0.0377, 0.719, 0.9943], ["Si", 0.2427, 0.505, 0.9958], ["Si", 0.52, 0.2368, 0.9997], ["Si", 0.7251, 0.0296, 0.9969], ["Si", 0.5128, 0.7271, 0.0089], ["Si", 0.7213, 0.5246, 0.0004], ["O", 0.429, 0.6571, 0.7626], ["O", 0.9694, 0.3098, 0.9671], ["O", 0.858, 0.5769, 0.8168], ["O", 0.1207, 0.1282, 0.9888], ["O", 0.231, 0.9856, 0.484], ["O", 0.6354, 0.2902, 0.6891], ["O", 0.8983, 0.6517, 0.7169], ["O", 0.0307, 0.0004, 0.4324], ["O", 0.2692, 0.9163, 0.7801], ["O", 0.0311, 0.4913, 0.7599], ["O", 0.8456, 0.0335, 0.7673], ["O", 0.9025, 0.3085, 0.6874], ["Nb", 0.5352, 0.9699, 0.8376], ["O", 0.2818, 0.8095, 0.4259], ["O", 0.0392, 0.502, 0.9013], ["O", 0.6982, 0.7238, 0.4289], ["O", 0.1147, 0.1486, 0.5806], ["O", 0.8703, 0.8822, 0.8813], ["Nb", 0.7332, 0.6907, 0.6898], ["O", 0.2558, 0.6232, 0.8293], ["O", 0.5396, 0.4022, 0.7749], ["Nb", 0.2029, 0.8978, 0.726], ["O", 0.8469, 0.2974, 0.8157], ["O", 0.0066, 0.2359, 0.7617], ["O", 0.7823, 0.6426, 0.887], ["O", 0.467, 0.9134, 0.6076], ["O", 0.6038, 0.9791, 0.788], ["Nb", 0.384, 0.9869, 0.5645], ["Nb", 0.4778, 0.2035, 0.693], ["Nb", 0.7513, 0.8808, 0.7791], ["O", 0.7765, 0.5408, 0.6629], ["O", 0.1538, 0.5563, 0.6885], ["O", 0.4665, 0.303, 0.9604], ["O", 0.4499, 0.9673, 0.5179], ["Nb", 0.364, 0.9015, 0.4641], ["Nb", 0.8037, 0.0212, 0.9014], ["O", 0.1353, 0.6073, 0.9861], ["Ga", 0.0, 0.2882, 0.4419], ["O", 0.1605, 0.3088, 0.715], ["O", 0.2426, 0.3773, 0.6301], ["Ga", 0.2431, 0.0576, 0.811], ["O", 0.4426, 0.8133, 0.8257], ["O", 0.6192, 0.1317, 0.9864], ["Nb", 0.6967, 0.2509, 0.8543], ["O", 0.9095, 0.8159, 0.7951], ["Nb", 0.7027, 0.5088, 0.9033], ["O", 0.9984, 0.4532, 0.4313], ["O", 0.6353, 0.1293, 0.4034], ["Nb", 0.5826, 0.6484, 0.4627], ["O", 0.6975, 0.1796, 0.9013], ["Nb", 0.0609, 0.6263, 0.7268], ["O", 0.6536, 0.5904, 0.5023], ["O", 0.359, 0.3685, 0.403], ["O", 0.5175, 0.5186, 0.4324], ["Nb", 0.4856, 0.9028, 0.6614], ["O", 0.2559, 0.2128, 0.791], ["Nb", 0.9829, 0.3111, 0.9139], ["O", 0.9402, 0.1439, 0.907], ["Nb", 0.3017, 0.9803, 0.9078], ["O", 0.8379, 0.259, 0.4253], ["O", 0.4005, 0.8441, 0.9028], ["Nb", 0.1722, 0.3472, 0.7735], ["O", 0.8174, 0.8069, 0.6624], ["O", 0.1516, 0.9217, 0.8945], ["O", 0.3521, 0.5403, 0.9609], ["Ga", 0.9547, 0.9014, 0.6647], ["O", 0.1507, 0.2305, 0.419], ["O", 0.4648, 0.9905, 0.4313], ["Nb", 0.3988, 0.6681, 0.9268], ["Nb", 0.2341, 0.2131, 0.6196], ["O", 0.2172, 0.3703, 0.9671], ["Ga", 0.0728, 0.058, 0.4789], ["O", 0.1279, 0.6328, 0.403], ["O", 0.4068, 0.3867, 0.6964], ["O", 0.7413, 0.478, 0.9557], ["O", 0.328, 0.1601, 0.9133], ["O", 0.7878, 0.4186, 0.7481], ["Nb", 0.4722, 0.4936, 0.7414], ["O", 0.1472, 0.31, 0.8941], ["O", 0.7783, 0.9864, 0.9545], ["Nb", 0.9277, 0.1305, 0.8026], ["O", 0.074, 0.0631, 0.8191], ["Nb", 0.7591, 0.4046, 0.6974], ["O", 0.439, 0.1501, 0.7372], ["O", 0.8174, 0.0934, 0.8436], ["O", 0.6196, 0.6328, 0.9939], ["O", 0.838, 0.3768, 0.8917], ["O", 0.4395, 0.7662, 0.9692], ["O", 0.6258, 0.4077, 0.8643], ["Ga", 0.8875, 0.4407, 0.7893], ["O", 0.5714, 0.157, 0.8351], ["O", 0.074, 0.8212, 0.696], ["O", 0.0254, 0.212, 0.4869], ["O", 0.0083, 0.7744, 0.952], ["O", 0.2891, 0.458, 0.7588], ["Ga", 0.2427, 0.413, 0.6825], ["O", 0.454, 0.7571, 0.4795], ["Nb", 0.019, 0.1851, 0.7023], ["O", 0.2815, 0.9713, 0.9618], ["O", 0.34, 0.8871, 0.6923], ["O", 0.8661, 0.8712, 0.4], ["O", 0.7074, 0.7843, 0.7377], ["O", 0.5637, 0.0409, 0.6762], ["Nb", 0.3246, 0.7337, 0.7973], ["O", 0.1198, 0.413, 0.8237], ["O", 0.3595, 0.0263, 0.8489], ["O", 0.1418, 0.0492, 0.7261], ["Nb", 0.1718, 0.4978, 0.8701], ["O", 0.3498, 0.1558, 0.6571], ["O", 0.5762, 0.7636, 0.6694], ["Nb", 0.0688, 0.9884, 0.5709], ["O", 0.5441, 0.595, 0.9099], ["O", 0.0019, 0.9764, 0.5238], ["Ga", 0.0909, 0.7653, 0.9072], ["O", 0.1753, 0.731, 0.7552], ["O", 0.9281, 0.0466, 0.6898], ["Nb", 0.8706, 0.7269, 0.842], ["O", 0.7028, 0.807, 0.8257], ["O", 0.9939, 0.9233, 0.6141], ["O", 0.6299, 0.9651, 0.8804], ["O", 0.6148, 0.5492, 0.7132], ["O", 0.1068, 0.174, 0.6553], ["O", 0.3569, 0.1466, 0.5798], ["O", 0.0292, 0.7079, 0.8615], ["Nb", 0.3244, 0.3237, 0.9285], ["O", 0.2284, 0.9131, 0.5685], ["O", 0.2309, 0.6603, 0.9044], ["O", 0.3326, 0.4439, 0.8879]]}, "definitions": "The barrier for holes is the channel's valence edge less the insulator's, and that for electrons is the insulator's conduction edge less the channel's. By our own rule, the glass's valence edge passes over one filled level for every 20 anions, which in oxides usually puts it 0.2 to 0.7 eV under the highest, and with nitrogen can put it further. Its conduction edge passes over up to as many empty levels that are spread over fewer than ten atoms.", "run_times": ["r²SCAN and HSE06 on the channel's crystal in our DFT code (8 atoms): 26 s on 16 vCPUs (Intel Xeon).", "melt, quench and vibrations of the glass with PET-MAD, 6 runs (99 atoms): 1,712 to 1,786 s each on 4 vCPUs (AMD EPYC).", "r²SCAN relaxation of the glass in our DFT code, 6 runs (99 atoms): 192 to 906 s each on 16 vCPUs (AMD EPYC, Intel Xeon).", "levels of the glass in our DFT code, once with HSE06 and twice with dielectric-dependent PBE0, 6 runs (99 atoms): 352 to 685 s each on 16 vCPUs (AMD EPYC, Intel Xeon).", "melt and quench of the insulator on the channel with PET-MAD, 10 runs (216 atoms): 612 to 1,655 s each on 16 vCPUs (AMD EPYC, Intel Xeon).", "r²SCAN relaxation of the stack in our DFT code, 10 runs (216 atoms): 164 to 648 s each on 16 vCPUs (AMD EPYC, Intel Xeon)."]}